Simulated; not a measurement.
{"film": "amorphous In–Ga–Zn oxide (In:Ga:Zn = 1:4:1)", "defect": "one H in an oxygen vacancy", "method": "Plane-wave PAW DFT in VASP 6.6.1, with the potentials In_d, Ga_d_GW, Zn, O and H, at 450 eV, in a periodic amorphous cell of about 72 metal atoms, made self-consistent at the one k-point (¼, ¼, ¼). Each run begins with a rough one in PBEsol, which in a charged cell gives a BRMIX warning, as it starts from neutral atoms. Every run is a single point at a structure that r²SCAN relaxed in our DFT code, in a cell that a learned potential had quenched. A defect's structure is a minimum from a search about one site. It needn't be the lowest there, nor its charge the stable one. The cell has one defect for about 100 O, and a uniform background cancels any charge. Its O are matched to the perfect film's by the least movement, which also names any vacant site, and a distance from the defect is from the nearest of that site and its H. r²SCAN and LAK are meta-GGAs, and HSE06 is a screened hybrid. A quadrupole coupling, as NMR sees it, is C_Q = eQV_zz/h, where V_zz is the largest principal value in size of the electric field gradient at the nucleus, with the atoms at rest and no spin. η is that tensor's asymmetry, from 0 to 1, and near 1 the sign of C_Q means little. Q is 2.85783 for ²H, −25.58 for ¹⁷O, 772 for ¹¹⁵In, 107 for ⁷¹Ga and 122 for ⁶⁷Zn, in mb (Pyykkö, Mol. Phys. 116, 1328, 2018), the last good to 8%. The cores are frozen, so their polarisation is left out. The atoms described are any H, any hydroxyl's O, the nearest metal to any H on metal and, where electrons are trapped, the nearby metal or pair of metals whose spheres gain most s electrons in r²SCAN. Beside an H, those must also match the metals that hold the electrons in our DFT code. If that leaves no O or no metal, the most changed one is added, which is that within 4 Å whose 1s level the defect moves most, up or down. In, Ga and Zn count as bonded to O within 2.65, 2.35 and 2.5 Å, and to H within 2.45, 2.2 and 2.25, and H to O within 1.3.", "film's_making": "The film is modelled by 8 cubic, periodic and stoichiometric cells of 174 atoms, with no surface and no hydrogen of their own. A learned potential cooled each from a melt, at 10 K/ps from 1,900 to 700 K, at no pressure. r²SCAN relaxed the cells to zero pressure, though a cube keeps a shear stress of about 1 GPa, and aged them: it put a vacancy (neutral, and +2) or a proton at each O, or a hydride beside each metal atom, relaxed, undid that and relaxed again, and kept any form that was over 0.04 eV lower with no O–O or metal–metal bond. A wider search can still find lower ones. A sputtered or ALD film isn't made so, and its structure may differ.", "known_errors": "Against PySCF's r²SCAN with all electrons in 11 small molecules, the gradients at In, Ga and Zn were on average 10 to 12% too small with the usual potentials, and 2 to 4% with semicore ones, which free the next s and p shells. With either they were about 4% too small at O, and 3% too large at H. In four cells of amorphous InGaZnO₄, semicore potentials raised In's by 10%, Ga's by 9% and Zn's by 4%. No value here is corrected for that. In five defects' cells with the usual potentials, a cutoff of 600 eV or four k-points moved an element's in r²SCAN by under 1% on average. No larger cell was tried, and no second code has repeated a film.", "lab_check": "Against seven measured couplings of Zn, Ga and O in crystalline oxides and hydroxides, r²SCAN's median miss was 20%, which misses our bar of 15%, LAK's 20% and HSE06's 18%. r²SCAN's were 20 to 26% too small at three Ga, 43% at the one Zn, and up to 17% too large at three O. With semicore potentials, which we tried afterwards, its median miss was 18%. We found none at In or H, or in a film.", "series": "Quadrupole couplings: single H atoms in oxygen vacancies in amorphous In–Ga–Zn oxide (In:Ga:Zn = 1:4:1)", "cell": {"name": "cell 3, site 134", "atoms_with_no_defect": "In12 Ga48 Zn12 O102", "side_Å": 12.95, "film's_density_g/cm³": 5.53}, "charge": "+1", "hydrogen_is": "H on metal", "metals_about_the_vacant_site_in_the_perfect_film": "InGaZn", "atoms_within_4_Å_of_the_defect_or_described_below,_by_their_numbers_in_this_cell,_xyz_in_Å": "the vacant site: 0.34 -0.54 0.45; H 173: 0.00 0.00 0.00; Ga 22: 1.18 0.52 -1.10; Zn 64: -1.65 -0.10 0.81; O 146: 2.67 -0.50 -0.15; O 76: -0.93 -0.77 2.49; O 166: -0.24 0.96 -2.36; In 3: 2.40 -1.65 1.84; Ga 25: 0.11 0.64 2.92; O 141: 1.89 0.28 2.59; O 96: -2.25 -1.48 -0.71; O 132: -0.66 1.96 1.87; Ga 51: -1.61 -0.44 -2.29; O 73: 1.80 2.20 -0.47; O 77: -0.26 -1.80 -2.27; Zn 62: 0.32 3.04 0.54; Zn 63: -0.85 -2.65 2.44; Ga 27: -1.15 -3.02 -1.01; O 104: -2.70 1.05 -1.51; O 102: -1.08 -3.63 0.76; Ga 17: -1.53 2.30 -2.18; O 158: 1.07 -2.93 2.97; O 161: 2.51 0.44 -2.53; Zn 69: 3.48 1.30 0.38; O 149: -3.55 -0.13 1.20; O 143: -0.86 3.57 -1.07; O 123: 0.54 -4.02 -1.19", "nuclei": [{"nucleus": "²H of atom 173", "is": "an H on metal", "neighbours_(and_how_many_O_each_metal_has)": "Ga at 1.70 Å (4 O), Zn at 1.84 Å (3 O); nearest O at 2.56 and 2.72 Å", "C_Q_MHz": {"r²SCAN": 0.067, "LAK": 0.069, "HSE06": 0.07}, "η": {"r²SCAN": 0.07, "LAK": 0.08, "HSE06": 0.07}}, {"nucleus": "¹⁷O of atom 76", "is": "the most changed O within 4 Å", "neighbours_(and_how_many_O_each_metal_has)": "Ga at 1.80 Å (4 O), Zn at 1.89 Å (4 O), Zn at 1.95 Å (3 O)", "from_the_defect_Å": 2.41, "in_the_perfect_film": "Ga at 1.87 Å (4 O), Ga at 1.92 Å (4 O), Zn at 2.00 Å (4 O), Zn at 2.33 Å (4 O)", "moved_from_there_Å": 0.59, "in_the_perfect_film_in_r²SCAN": {"C_Q_MHz": 4.77, "η": 0.09}, "C_Q_MHz": {"r²SCAN": 4.12, "LAK": 3.87, "HSE06": 4.25}, "η": {"r²SCAN": 0.92, "LAK": 0.93, "HSE06": 0.93}}, {"nucleus": "⁷¹Ga of atom 22", "is": "the nearest metal to an H on metal", "neighbours": "O at 1.90, 1.95, 1.95 and 2.04 Å; H at 1.70 Å; nearest metal Zn at 2.84 Å", "from_the_defect_Å": 1.7, "in_the_perfect_film": "O at 1.91, 1.92, 1.94, 2.00 and 2.04 Å; nearest metal Zn at 2.86 Å", "moved_from_there_Å": 0.22, "in_the_perfect_film_in_r²SCAN": {"C_Q_MHz": 15.3, "η": 0.65}, "C_Q_MHz": {"r²SCAN": 12.8, "LAK": 12.9, "HSE06": 13.0}, "η": {"r²SCAN": 0.86, "LAK": 0.87, "HSE06": 0.86}}], "other_atoms_within_4_Å": {"columns": "the atom (and its neighbours), its distance from the defect in Å, C_Q in MHz in the perfect film in r²SCAN, the same here in r²SCAN, LAK and HSE06, and η here in r²SCAN", "rows": ["Zn 64 (3 O and 1 H, was 4 O) 1.84 -42.2 26.9 27.5 27.5 0.52", "O 146 (InGa2Zn) 2.41 1.74 -1.49 -1.42 -1.60 0.68", "O 166 (Ga3) 2.56 4.50 4.11 3.93 4.23 0.72", "In 3 (5 O, was 6 O) 2.72 158 208 205 221 0.48", "Ga 25 (4 O) 2.75 15.9 -10.2 10.2 10.7 0.99", "O 141 (InGa2) 2.77 5.45 5.42 5.04 5.64 0.39", "O 96 (Ga3Zn) 2.79 2.64 -1.92 -1.89 2.02 0.97", "O 132 (GaZn2) 2.79 3.36 3.24 3.05 3.38 0.78", "Ga 51 (5 O) 2.84 -8.9 -9.8 -9.8 -10.3 0.90", "O 73 (InGaZn2) 2.88 1.96 1.72 1.55 1.85 0.86", "O 77 (Ga3) 2.90 4.50 4.06 3.81 4.22 0.90", "Zn 62 (4 O) 3.10 -10.9 -11.0 -11.3 -11.4 0.81", "Zn 63 (4 O) 3.13 18.7 -18.1 -18.3 -18.9 0.50", "Ga 27 (5 O) 3.23 24.4 20.4 20.5 20.9 0.46", "O 104 (Ga3) 3.27 3.69 3.50 3.33 3.63 0.82", "O 102 (InGaZn) 3.41 4.93 4.45 4.07 4.65 0.51", "Ga 17 (4 O) 3.52 -19.6 -17.3 -17.2 -18.1 0.47", "O 158 (InGaZn) 3.54 5.06 5.24 -4.93 -5.45 0.99", "O 161 (Ga3) 3.59 4.34 4.49 4.27 4.65 0.68", "Zn 69 (4 O) 3.64 23.5 21.8 22.2 22.2 0.77", "O 149 (Ga2Zn2, was GaZn2) 3.75 3.68 -2.92 -2.84 -2.95 0.91", "O 143 (Ga2Zn) 3.82 6.06 6.24 5.79 6.46 0.23", "O 123 (InGa2Zn) 3.85 2.52 2.74 2.67 2.75 0.55"]}, "run_times": ["r²SCAN ground state, with core levels and field gradients, in VASP, 2 runs (174 atoms): 761 to 978 s each on 16 vCPUs (AMD EPYC).", "LAK ground state, with core levels and field gradients, in VASP (174 atoms): 711 s on 16 vCPUs (Intel Xeon).", "HSE06 ground state, with core levels and field gradients, in VASP (174 atoms): 3,421 s on 16 vCPUs (AMD EPYC)."]}